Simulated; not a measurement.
{"formula": "Y3In3USe8", "space_group": "R-3m", "property": "electric field gradients and quadrupole couplings", "method": {"name": "r²SCAN+rVV10", "program": "dft", "known_error": "In our tests on 74 crystals, none a known magnet or with a U, 83 quadrupole couplings lay typically 10% from the measured ones, but small ones can be far off, and in four salts with nearly degenerate d orbitals Fe's Mössbauer splittings were mostly 1.6 to 3 times too large."}, "notes": ["The gradients are for atoms at rest. Vzz is the tensor's principal value of largest size. A coupling is the size of eQVzz/h, for the isotope's tabulated quadrupole moment Q (Stone, IAEA, INDC(NDS)-0833, 2021). A site's number counts its element's sites in the structure's order.", "Spin–orbit coupling is left out, which can move the gradients at and beside In and U. In our tests it moved some heavy elements' by next to nothing, and Bi's in Bi₂Se₃ by over half.", "The remaining notes are on the crystal's structure and ground state.", "A partly filled 5f shell has several states in r²SCAN, and a calculation can end in one that is up to 0.1 eV per atom above the lowest, with another gap and another ranking of the magnetic orders.", "The ground state's moments on uranium are the spins alone, without the orbital moments that spin–orbit coupling brings. The real moments on uranium, and their order, may be quite different, or they may vanish.", "r²SCAN puts the filled 5f levels of uranium too high and the empty ones too low, so the real gap may be much wider than r²SCAN's.", "r²SCAN+rVV10 can choose the wrong magnetic order, or give one to a crystal that really has none."], "caution": "The crystal's structure or ground state is in some doubt; see the notes after the results.", "values": {"sites": {"Y": {"Vzz_1e21_V_per_m2": 1.25, "asymmetry": 0.02}, "In": {"Vzz_1e21_V_per_m2": -2.14, "asymmetry": 0.11, "Vzz_axis": "along c", "isotope": "115In", "quadrupole_coupling_size_MHz": 40.0, "highest_NQR_line_MHz": 6.66}, "U": {"Vzz_1e21_V_per_m2": null}, "Se1": {"Vzz_1e21_V_per_m2": 3.19, "asymmetry": 0.08}, "Se2": {"Vzz_1e21_V_per_m2": -5.87, "asymmetry": 0.61}}}, "structure": {"cell": {"a": 8.224, "c": 22.948}, "sites": [["Y", "9d", 0.5, 0, 0.5], ["In", "9e", 0.5, 0, 0], ["U", "3b", 0, 0, 0.5], ["Se", "6c", 0, 0, 0.2364], ["Se", "18h", 0.1655, 0.8345, 0.5696]], "relaxed_in": "r²SCAN+rVV10", "starting_structure": "a calculated one from the Alexandria database"}, "ground_state": {"method": "r²SCAN+rVV10", "program": "dft", "energy_above_hull_meV_per_atom": 58, "magnetic_order": "antiferromagnetic"}, "notes_on_the_results": {"notes": ["In 10²¹ V/m², Vzz comes out as +5.16 (asymmetry 0.59) at U. That isn't given as a value, since the f shell may be partly filled, and this calculation can't be relied on for which of its orbitals are filled.", "Among the atoms of In, Vzz lies along 3 different directions.", "By Löwdin's projections, In's p orbital along the axis of Vzz holds 0.35 electrons, and the two across it 0.30 each on average. These counts move charge from anions to cations, so they compare only between sites with like neighbours, and to about 0.03 electron. In our tests an imbalance of under 0.2 electron followed the gradient poorly.", "The gradients are those of the magnetic state, whose order, uneven filling of the orbitals or slight distortion can give a site a gradient or an asymmetry that the structure's symmetry forbids. Where it makes a site's atoms differ, the largest is given. Vzz runs from −2.14 to −2.04 at In and from +1.01 to +1.25 at Y. An NQR line leaves out the hyperfine field of that order, which would split it.", "The remaining notes are on the crystal's structure and ground state.", "A distortion to a lower symmetry strains the crystal by up to 0.3%, which is averaged out in the structure that is given.", "The ground state's band edges weren't searched for again with spin–orbit coupling, so its gap with that may be too wide."]}, "run_times": {"this_property": ["r²SCAN+rVV10 single point with electric field gradients, with its SCF unconverged (30 atoms, 48 k-points, spin-polarised): 16 min on 16 vCPUs (Intel Xeon).", "r²SCAN+rVV10 single point with electric field gradients (30 atoms, 48 k-points, spin-polarised): 12 min on 32 vCPUs (Intel Xeon).", "r²SCAN+rVV10 single point, with its SCF unconverged (30 atoms, 48 k-points, spin-polarised): 11 min on 16 vCPUs (Intel Xeon).", "r²SCAN+rVV10 single point (30 atoms, 48 k-points, spin-polarised): 29 min on 32 vCPUs (Intel Xeon).", "Together these used 29 vCPU-hours."]}}